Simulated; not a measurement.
{"formula": "RhPd2In6", "space_group": "P-3m1", "property": "orbital make-up of the electronic states", "method": {"name": "r²SCAN, with Löwdin's projections of the states", "program": "our DFT code", "known_error": "In our tests on 61 crystals, our DFT code and VASP agreed within 0.05 eV on a centre and 1 point on a share nine times in ten, but another choice of orbitals often changes a share by 10 to 60% of itself, and typically moves a centre by 0.1 eV, or by 0.3 for an early metal's d and 0.7 for a metal's p."}, "notes": ["Our DFT code projects the states on free atoms' orbitals, made orthogonal by Löwdin's method, and our own script averages over energy, so counts and shares are approximate.", "A shell's centre is the mean energy of the middle 80% of its filled states, over all its element's atoms, and its marks are the means around their 10% and 90% points. Its count includes its share of the bonds, so a formally empty shell has one too.", "Energies are from the Fermi level, and states are counted down to −12 eV, or −17 for In 5s and In 5p. A shell may have gaps between its marks, so its centre is a mean and needn't be a level. Weight in a distant band can pull a mark far out, and the centre too.", "Densities of states are of both spins, and are converged to about 5%, except beside narrow peaks and in dips. Those at the Fermi level are averaged over about 0.1 eV, so beside a steep edge they take in its tail.", "The rest of the states lies in shells that aren't named, such as most elements' outer s, or in no orbital, as between the atoms. Most metals' empty p shells aren't projected on, so their neighbours' counts and shares take in part of that weight.", "These states are calculated without spin–orbit coupling, which would split In 5p."], "values": {"filled_shells": {"Rh 4d": {"electrons_per_atom": 8.5, "centre_eV": -2.21, "lower_mark_eV": -3.9, "upper_mark_eV": -1.0}, "Pd 4d": {"electrons_per_atom": 9.3, "centre_eV": -3.41, "lower_mark_eV": -4.7, "upper_mark_eV": -2.3}, "In 5s": {"electrons_per_atom": 1.1, "centre_eV": -5.78, "lower_mark_eV": -8.3, "upper_mark_eV": -1.7}, "In 5p": {"electrons_per_atom": 1.9, "centre_eV": -3.22, "lower_mark_eV": -7.1, "upper_mark_eV": -0.5}}, "states_at_the_fermi_level_per_eV_per_atom": 0.42, "mean_states_per_eV_per_atom_in_ranges_from_the_fermi_level": {"−1.5 to 0 eV": 0.46, "−0.3 to 0 eV": 0.43, "0 to 0.3 eV": 0.41, "0 to 1.5 eV": 0.35}, "shares_at_the_fermi_level_percent": {"In 5p": 59, "Rh 4d": 15, "In 5s": 11, "Pd 4d": 10, "the rest": 5}, "states_at_the_fermi_level_per_eV_per_atom_of_its_element": {"Rh 4d": 0.56, "Pd 4d": 0.18, "In 5s": 0.069, "In 5p": 0.38}}, "structure": {"cell": {"a": 4.507, "c": 11.018}, "sites": [["Rh", "1a", 0, 0, 0], ["Pd", "2d", "1/3", "2/3", 0.3329], ["In", "2c", 0, 0, 0.246], ["In", "2d", "1/3", "2/3", 0.0793], ["In", "2d", "1/3", "2/3", 0.5844]], "relaxed_in": "r²SCAN", "starting_structure": "a calculated one from the Alexandria database"}, "ground_state": {"method": "r²SCAN", "program": "our DFT code", "energy_above_hull_meV_per_atom": 27, "magnetic_order": "none"}, "notes_on_the_results": {"notes": ["Within 1.5 eV of the Fermi level the density of states, per eV and atom and averaged over about 0.1 eV, is highest (0.52) at −0.75 eV. Within 1.5 eV of the Fermi level it is lowest (0.31) at +1.15 eV."]}, "run_times": {"this_property": ["Our DFT code, r²SCAN single point with density of states (9 atoms, 324 k-points, 1,734-point k-mesh for the density of states): 17 s on 16 vCPUs (AMD EPYC)."]}}